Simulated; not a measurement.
{"formula": "La2Y3Si4", "space_group": "P2_1/c", "property": "magnetic ordering temperature, exchange couplings and magnons", "method": {"name": "r²SCAN linear response, with a classical Monte Carlo", "program": "The DFT code and UppASD 6.0.2"}, "notes": ["The spins are turned slightly, with all the electrons free to relax, and the energy is mapped on E = −Σ J e·e over pairs of unit vectors, so a positive J favours parallel spins.", "The Curie–Weiss temperature is much rougher than an ordering temperature, and can have the wrong sign where couplings compete.", "A coupling's neighbours are the number of such pairs that an atom of its first site has, on average.", "An element's sites are numbered as they come in the structure."], "caution": "Some of these results are doubtful; see the notes after them.", "structure": {"cell": {"a": 7.834, "b": 7.899, "c": 7.604, "beta": 106.78}, "sites": [["La", "4e", 0.302, 0.1761, 0.4176], ["Y", "2a", 0, 0, 0], ["Y", "4e", 0.2542, 0.6791, 0.2448], ["Si", "4e", 0.0054, 0.1201, 0.6255], ["Si", "4e", 0.4215, 0.5306, 0.6185]], "relaxed_in": "r²SCAN", "starting_structure": "a calculated one from the Alexandria database"}, "values": {"curie_temperature_K": 51, "mean_field_temperature_K": 65, "curie_weiss_temperature_K": 64, "model_keeps_the_order": true, "magnon_bandwidth_meV": 210, "spin_wave_stiffness_meV_Å2": 612, "exchange_stiffness_pJ_per_m": 1.2, "mean_spins_with_what_they_induce_μB": {"La": 0.26, "Y1": 0.17, "Y2": 0.2}, "chief_couplings": [{"pair": "Y1–Y2", "distance_Å": 3.42, "neighbours": 2, "J_meV": 2.02}, {"pair": "Y1–Y2", "distance_Å": 3.46, "neighbours": 2, "J_meV": 2.38}, {"pair": "La–Y1", "distance_Å": 3.64, "neighbours": 1, "J_meV": 1.02}, {"pair": "La–Y1", "distance_Å": 3.66, "neighbours": 1, "J_meV": 1.15}, {"pair": "La–Y2", "distance_Å": 3.85, "neighbours": 2, "J_meV": 1.92}, {"pair": "La–Y2", "distance_Å": 4.01, "neighbours": 1, "J_meV": 1.42}, {"pair": "La–Y2", "distance_Å": 4.12, "neighbours": 1, "J_meV": 1.6}, {"pair": "Y2–Y2", "distance_Å": 3.96, "neighbours": 2, "J_meV": 0.61}, {"pair": "La–La", "distance_Å": 4.09, "neighbours": 1, "J_meV": 3.7}, {"pair": "La–La", "distance_Å": 5.93, "neighbours": 1, "J_meV": 1.46}, {"pair": "La–La", "distance_Å": 5.93, "neighbours": 1, "J_meV": 0.68}]}, "ground_state": {"method": "r²SCAN", "program": "dft", "energy_above_hull_meV_per_atom": 0, "magnetic_order": "ferromagnetic", "kind_of_order_is_decided_in_this_method": false}, "notes_on_the_results": {"notes": ["No d or f shell in it has a moment of over 0.25 μB, so the model takes the atoms with the largest moments for its spins. Such moments needn't act as rigid spins, so its temperatures may be far off.", "In this calculation it is a metal.", "All of one atom's couplings add up to: La +20.4, Y1 +7.28, Y2 +14.3 meV. The model fades them out between 12 and 24 Å, and each sum is of the faded ones, though the chief couplings are given whole. Couplings that aren't listed change these sums markedly.", "In the model this order is stable against every small turn, so no spiral, canting or other order lies lower.", "Moments this small change their size as they turn, which the model leaves out, so the temperatures may be wrong by a factor of two or more. Couplings that oppose this order cancel 35% of those that favour it. The Monte Carlo's figure is sensitive to errors in that share.", "The magnons are from linear spin-wave theory without anisotropy. The higher magnons would be broadened by the electrons' spin flips. The model holds these small moments at a fixed size, so its magnons may be far off.", "The response is on a k-mesh of 200 points, with a smearing of 0.1 eV.", "A metal's distant couplings converge slowly. In our test on 142 metals of up to 16 atoms, by the force theorem, a k-mesh 1.5 times as fine, with the couplings faded out by 36 Å, changed the mean-field temperature by a median 1%. It changed those stiffnesses and magnon speeds that we would give as values by a median 3%, and one in ten by over 14%, and it reversed the order's stability against small turns in 9 of the metals.", "The remaining notes are on the crystal's structure and ground state.", "The magnetic order is undecided, since the lowest states are too close to rank with confidence. DFT often gives a metal weak moments that the real one lacks, so this one's may not be real."]}, "run_times": {"this_property": ["r²SCAN single point (18 atoms, 36 k-points, spin-polarised, light settings): 6 s on 16 vCPUs (AMD EPYC).", "r²SCAN single point with exchange couplings (18 atoms, 200 k-points, spin-polarised): 27 min on 60 vCPUs (Intel Xeon).", "UppASD, classical Heisenberg Monte Carlo temperature scan with the model's ground state and spin waves (10 spins and 6,384 couplings per cell, supercells of some thousands of spins): 4.7 min on 4 vCPUs (AMD EPYC).", "Together these used 28 vCPU-hours."]}}